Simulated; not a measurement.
{"material": "amorphous Hf₉₅Al₅ oxide", "nominal_atomic_percent": {"Al": 1.68, "Hf": 31.93, "O": 66.39}, "how_its_cells_were_made": "The learned potential PET-MAD-S 1.6 cooled 6 melts of about 101 atoms (starting temperature 4300 to 4500 K) at 94 to 98 K/ps, with its pressure corrected to DFT's, to 45% of their starting temperature, and then to 300 K in a few ps. VASP, in r²SCAN+rVV10 without spin, then relaxed each glass's atoms and volume at 0 K. Springs kept the hot anions from pairing. So fast a quench leaves more disorder than a real glass has, and the composition may really crystallise or unmix.", "cell": "Number 5 of 6. One cell's values scatter about the glass's.", "atoms_in_the_cell": {"Hf": 33, "O": 66}, "structure": {"method": "A learned potential's quench, last relaxed in r²SCAN+rVV10 by our DFT code.", "cubic_cell_side_angstrom": 10.756, "positions_angstrom": {"Hf": [[6.37, 7.75, 0.05], [1.64, 2.69, 8.58], [4.52, 10.69, 0.24], [6.2, 9.01, 5.5], [5.49, 5.98, 4.99], [2.92, 0.36, 3.8], [2.17, 9.37, 9.19], [3.3, 6.54, 7.3], [7.01, 0.32, 8.6], [0.52, 3.12, 3.41], [6.91, 3.38, 7.24], [8.95, 6.33, 1.8], [2.73, 3.45, 1.07], [4.15, 0.95, 7.14], [10.56, 4.72, 6.98], [4.31, 8.54, 2.61], [8.7, 8.34, 8.13], [3.44, 3.42, 4.75], [8.06, 5.38, 9.49], [9.39, 1.33, 6.67], [7.91, 10.16, 1.0], [6.03, 4.76, 2.04], [5.24, 2.98, 10.12], [1.04, 8.77, 2.24], [9.32, 7.67, 5.09], [6.3, 1.41, 4.23], [3.44, 6.55, 0.1], [0.29, 0.74, 0.84], [0.4, 6.03, 10.22], [8.34, 2.48, 1.84], [1.19, 9.47, 6.16], [8.55, 4.6, 4.53], [9.39, 10.54, 3.86]], "O": [[10.7, 7.22, 1.23], [2.66, 7.69, 1.71], [1.01, 1.41, 9.88], [4.07, 1.88, 0.76], [4.97, 7.47, 6.35], [7.93, 0.57, 5.2], [8.71, 4.34, 7.99], [7.12, 5.86, 0.61], [9.04, 1.15, 0.4], [7.69, 8.01, 6.48], [1.49, 5.77, 6.87], [8.44, 2.94, 5.78], [9.85, 1.65, 3.07], [8.03, 8.98, 4.19], [2.64, 8.99, 3.87], [6.79, 3.28, 0.77], [0.95, 10.3, 7.93], [4.48, 4.58, 0.72], [4.3, 1.95, 3.65], [5.52, 7.77, 3.98], [6.34, 4.32, 8.99], [7.22, 5.82, 3.35], [2.34, 4.06, 3.06], [0.1, 2.62, 7.19], [9.72, 6.75, 8.92], [6.28, 0.8, 10.49], [3.94, 5.06, 5.96], [3.59, 0.18, 9.01], [6.84, 4.88, 5.86], [0.94, 2.6, 1.41], [4.2, 8.69, 10.3], [1.85, 2.05, 4.46], [9.68, 6.36, 3.63], [2.92, 10.74, 5.84], [4.74, 4.7, 3.6], [5.51, 2.28, 5.9], [3.22, 3.3, 9.68], [7.15, 7.12, 9.02], [9.78, 9.91, 1.85], [2.97, 2.54, 6.94], [7.61, 9.44, 9.79], [1.27, 9.74, 0.29], [5.26, 10.39, 4.29], [7.01, 3.16, 3.33], [10.33, 8.31, 6.73], [0.0, 8.83, 4.13], [4.11, 6.16, 9.04], [1.23, 0.1, 2.65], [10.61, 4.11, 4.97], [8.04, 1.91, 8.12], [5.54, 1.97, 8.36], [0.67, 4.42, 8.97], [9.19, 5.89, 6.03], [9.34, 4.1, 2.57], [10.59, 0.22, 5.46], [5.82, 10.31, 7.13], [7.49, 0.67, 2.56], [3.71, 10.39, 2.01], [5.93, 9.46, 1.28], [1.95, 5.22, 0.5], [8.75, 10.35, 7.74], [5.05, 6.93, 1.42], [9.48, 5.09, 0.2], [2.54, 8.42, 7.33], [1.81, 7.4, 9.72], [8.03, 8.08, 1.19]]}}, "density": {"method": "The volume that VASP's r²SCAN+rVV10 gave after the learned potential's quench.", "known_error": "It was 4% from the measured density (root mean square) in 45 oxide glasses and dense films.", "g_per_cm3": 9.27}, "thermal_conductivity": {"method": "Calculated by the harmonic theory of Allen and Feldman, in r²SCAN+rVV10 without spin, by our plane-wave PAW DFT code. That relaxed the cell's atoms again at its volume, to 0.003 eV/Å, and found its force constants by perturbation theory, at 500 eV and Γ. They were interpolated to 4×4×4 wavevectors, with the long-ranged forces of the Born charges. A mode's diffusivity sums its couplings to the others by the heat flux, and we gave that sum's delta function a Gaussian's standard deviation of 1.1 meV, which is four spacings of the lower half of the modes. The modes have Bose–Einstein statistics, and the structure is frozen at every temperature. Anharmonicity, the long free paths of sound waves, any electrons' heat and a film's interfaces are left out.", "known_error": "It usually reads low, and it failed its check on films. For about 55 bulk oxide glasses at room temperature, it gave a median 0.8 of the measured value, and 0.65 to 1.1 for eight in ten. About a quarter of those were measured as diffusivities, which we multiplied by our own heat capacities. For 19 oxide and nitride films the median was 0.8 too, but that range was 0.5 to 1.6, and it predicted the changes between one laboratory's films no better than assuming none. In–Zn and In–Ga–Zn oxides read 0.45 to 0.75, and no oxide of Hf or Zr could be checked. Other temperatures are nearly unchecked, and the cold values can be much lower still, as Si₃N₄'s was at 100 K.", "at_300_k_w_per_m_k": 0.818, "along_x_y_and_z_at_300_k_w_per_m_k": [0.785, 0.855, 0.815], "by_temperature_w_per_m_k": {"100 K": 0.402, "150 K": 0.552, "200 K": 0.669, "250 K": 0.756, "300 K": 0.818, "400 K": 0.897, "500 K": 0.941, "600 K": 0.967}}, "dielectric_response": {"method": "Perturbation theory in r²SCAN+rVV10 by our DFT code, on a shifted 2×2×2 mesh, with the ions' part from the harmonic modes at Γ. One soft mode can dominate that part in a cell.", "known_error": "These weren't themselves checked against measurements. In 356 oxide cells both constants were a median 2% above those of a method in VASP, whose static constant erred by about 25% against measured oxides. That one was 1.6 to 1.8 times too high for five of nine films with much La or Zr, and only 0.4 to 0.6 of the four highest measured constants, those of Nb₂O₅, SrTa₂O₆, LaLuO₃ and a bismuth borate.", "electronic_dielectric_constant": 4.31, "static_dielectric_constant": 23.3, "mean_born_charges_e": {"Hf": 4.96, "O": -2.48}}, "run_times": ["r²SCAN+rVV10 relaxation, perturbation theory with a field and Allen–Feldman sums in our DFT code (99 atoms): 868 s on 16 vCPUs (AMD EPYC)."]}